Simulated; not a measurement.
{"formula": "RbCuPdSe5", "space_group": "P2_1/m", "property": "band gap", "method": {"name": "HSE06, without phonons or spin–orbit coupling, but for the values that name the coupling", "program": "dft", "known_error": "In our tests on nine compounds of Pd, Pt or Ir without moments, none an oxide, fluoride or chloride, HSE06 missed the measured gap by 0.3 eV on average, either way."}, "notes": ["HSE06's band edges were sought on its k-mesh, at points where the ground state's bands lie at or near their edges, and where its own levels pointed to a narrower gap. So a place that symmetry doesn't fix is usually taken from those bands, and is only rough.", "Coordinates of k are in the reciprocal axes of the conventional cell."], "structure": {"cell": {"a": 6.32, "b": 7.33, "c": 9.17, "beta": 102.49}, "sites": [["Rb", "2e", 0.2376, 0.25, 0.4496], ["Cu", "2e", 0.3942, 0.25, 0.8918], ["Pd", "2a", 0, 0, 0], ["Se", "2e", 0.5389, 0.25, 0.1538], ["Se", "2e", 0.7745, 0.25, 0.8645], ["Se", "2e", 0.788, 0.25, 0.6102], ["Se", "4f", 0.1937, 0.5094, 0.792]], "relaxed_in": "r²SCAN", "starting_structure": "a measured one from the Crystallography Open Database"}, "values": {"band_gap_eV": 1.77, "gap_type": "indirect", "valence_top_at": "near k = (0.5, 0.33, 0)", "conduction_bottom_at": "zone-boundary point k = (0.5, 0, 0)", "least_direct_gap_eV": 1.85, "least_direct_gap_at": "zone-boundary point k = (0.5, 0, 0)", "band_gap_with_spin_orbit_eV": 1.77}, "ground_state": {"method": "r²SCAN", "program": "dft", "energy_above_hull_meV_per_atom": 0, "band_gap_eV": 1.13, "magnetic_order": "none"}, "notes_on_the_results": {"notes": ["At their nearest, the two edges' k-points lie 0.29 Å⁻¹ apart.", "Spin–orbit coupling doesn't change the gap in r²SCAN on this structure, and so is taken not to change HSE06's."]}, "run_times": {"this_property": ["HSE06 single point with band energies, 2 runs (16 atoms, 36 k-points): 44 s (bands at 1 k-point) and 76 s (bands at 11 k-points) on 16 vCPUs (AMD EPYC).", "r²SCAN+SOC single point with band energies (16 atoms, 24 k-points, with a search for the band edges over many further k-points): 36 s on 16 vCPUs (AMD EPYC).", "Together these used 42 vCPU-minutes.", "Of these, the runs added for a study of the band edges with spin–orbit coupling (methods run: r²SCAN+SOC) used 9.6 vCPU-minutes.", "A calculation may also rest on runs that weren't added for it."]}}